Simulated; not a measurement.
{"material": "Cr₅Si₃ on 3C-SiC(001)", "family": "contacts to silicon carbide", "design": {"semiconductor": "3C-SiC", "face": "(001)", "contact": "Cr5Si3"}, "method": "Our DFT code. The contact is strained by up to 7% to fit the semiconductor's face, in up to eight orientations. For each, the learned potential PET-MAD searches where the two crystals end and how their outer atoms lie. Cells are ranked by its interface energy plus its energy for straining 1 nm of the contact. The lowest four, of those within 0.4 J/m² of the lowest, are relaxed in r²SCAN with PAW at 480 eV. Each alternates semiconductor and contact, with no vacuum and two interfaces, which are searched separately. Unless the face is polar, its barrier is the mean of the two. The electrostatic potential in the semiconductor's middle places the bulk's HSE06 band edges against r²SCAN's Fermi level, and the result is the mean over the cells. A cell's k-mesh is shifted to leave out the zone's centre and its other high-symmetry points, so that r²SCAN's narrow gap holds the Fermi level back less. VASP supplied the edges' small steps from the k-mesh to the true extrema, and the valence edge's rise by spin–orbit coupling.", "check_against_measurements": {"summary": "This method failed its comparison with measurements on such contacts. Against 8 published barriers of cleanly laid or reacted contacts on bare 6H-SiC, it was 0.39 eV off (root mean square), and 0.18 eV too high on average. Seven more, on oxygen-covered 3C-SiC, were 0.71 eV too low. Over all 15, the difference between two contacts was 0.51 eV off, which is worse than the 0.41 eV of predicting none, and had the right sign in only 12 of 23 pairs that differ by 0.2 eV or more. Most compounds, and interface energies, are unchecked. The calculated gaps are 0.11 to 0.14 eV under the measured ones in Hara's thesis (Kyoto University). So these values are this method's, and aren't known to be a real contact's.", "properties": {}}, "no_result": "1 of its 1 cells gave no result, as their electrons didn't reach self-consistency, their distances or energies were impossible, or their runs were lost.", "run_times": ["structure search with the learned potential PET-MAD, 2 runs (151 to 202 atoms): 891 to 1,257 s each on 16 vCPUs (AMD EPYC)."]}